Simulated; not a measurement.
{"formula": "Rh3Bi2S2", "space_group": "C2/m", "property": "Seebeck coefficient against doping and temperature", "of": {"carriers": "electrons"}, "method": {"name": "Boltzmann equation at a constant relaxation time, on r²SCAN's bands with spin–orbit coupling", "program": "The DFT code and BoltzTraP2 26.3.1", "known_error": "In our tests on six undoped semimetals at 300 K, it had the wrong sign in four, and missed the measured coefficients by 9 to 177 μV/K. In later tests with the DFT code on ScAs and WSi₂, whose bands overlap by over 1 eV, it had the right signs, and missed their small coefficients by up to 7 μV/K. Our only test on a doped crystal whose bands overlap by over 0.1 eV in r²SCAN was Cu₃SbSe₄, which is really a semiconductor, and there it missed measured coefficients by up to 340 μV/K."}, "notes": ["Each mass is that of one parabolic band with as many electrons and the same conductivity or Seebeck coefficient. Those are of the electrons alone, and count the undoped crystal's own among them.", "The values without an axis are for grains of all orientations side by side. In so low a symmetry the axes are the conductivity's principal ones, which are found anew at each doping and temperature.", "While one sign of carrier conducts, the coefficient depends on how the relaxation time changes with energy, and not on its length. The second set of values has scattering in proportion to the density of states, which in doped crystals missed measurements by more, nearly always falling short, and sometimes had the wrong sign. Among undoped semimetals it had the measured sign in CoSi, NbP, NbAs, TaAs and ScAs, but on r²SCAN's bands not in Fe₂VAl.", "Doping only moves the Fermi level in the static crystal's bands, which is crude at 10²¹ per cm³. Phonon drag and polarons are left out, and whether the crystal can be so doped or so heated isn't calculated."], "caution": "Some of these results are doubtful; see the notes after them.", "structure": {"cell": {"a": 11.357, "b": 8.442, "c": 7.993, "beta": 132.8}, "sites": [["Rh", "4e", 0.25, 0.25, 0], ["Rh", "4g", 0, 0.2275, 0], ["Rh", "4i", 0.2336, 0, 0.7469], ["Bi", "4i", 0.0037, 0, 0.2514], ["Bi", "4i", 0.4874, 0, 0.2237], ["S", "8j", 0.2259, 0.2689, 0.6918]], "relaxed_in": "r²SCAN", "starting_structure": "a calculated one from the Materials Project"}, "values": {"net_doping_per_cm3": [1e+18, 1e+19, 1e+20, 1e+21], "seebeck_coefficient_microvolt_per_K": {"300 K": [5, 5, 5, 6], "600 K": [4, 4, 5, 5], "900 K": [1, 1, 1, 3]}, "seebeck_coefficient_with_scattering_by_density_of_states_microvolt_per_K": {"300 K": [-4, -4, -5, -16], "600 K": [-14, -14, -15, -18], "900 K": [-18, -18, -18, -14]}, "seebeck_coefficient_by_axis_microvolt_per_K": {"best conducting": {"300 K": [14, 14, 14, 13], "600 K": [16, 16, 16, 16], "900 K": [14, 14, 14, 14]}, "second": {"300 K": [6, 6, 6, 4], "600 K": [6, 6, 6, 7], "900 K": [3, 3, 3, 6]}, "third": {"300 K": [-13, -13, -12, -3], "600 K": [-20, -20, -20, -14], "900 K": [-26, -26, -26, -23]}}, "conductivity_over_relaxation_time_1e18_per_ohm_m_s": {"300 K": [82, 82, 82, 78], "600 K": [81, 81, 80, 78], "900 K": [79, 79, 79, 79]}, "conductivity_over_relaxation_time_by_axis_1e18_per_ohm_m_s": {"best conducting": {"300 K": [100, 100, 99, 90], "600 K": [99, 99, 98, 92], "900 K": [97, 97, 97, 93]}, "second": {"300 K": [90, 90, 90, 86], "600 K": [90, 90, 89, 87], "900 K": [88, 88, 88, 86]}, "third": {"300 K": [55, 55, 56, 59], "600 K": [54, 54, 54, 57], "900 K": [53, 53, 53, 57]}}, "undoped_seebeck_coefficient_microvolt_per_K": {"300 K": 5, "600 K": 4, "900 K": 1}, "undoped_seebeck_coefficient_with_scattering_by_density_of_states_microvolt_per_K": {"300 K": -4, "600 K": -14, "900 K": -18}, "undoped_seebeck_coefficient_by_axis_microvolt_per_K": {"best conducting": {"300 K": 14, "600 K": 16, "900 K": 14}, "second": {"300 K": 6, "600 K": 6, "900 K": 3}, "third": {"300 K": -13, "600 K": -20, "900 K": -26}}, "undoped_conductivity_over_relaxation_time_1e18_per_ohm_m_s": {"300 K": 82, "600 K": 81, "900 K": 79}, "undoped_conductivity_over_relaxation_time_by_axis_1e18_per_ohm_m_s": {"best conducting": {"300 K": 100, "600 K": 99, "900 K": 97}, "second": {"300 K": 90, "600 K": 90, "900 K": 88}, "third": {"300 K": 55, "600 K": 54, "900 K": 53}}, "undoped_carriers_of_each_sign_per_cm3": {"300 K": 1.3e+21, "600 K": 1.4e+21, "900 K": 1.5e+21}, "fermi_level_above_the_conduction_band_bottom_eV": {"300 K": [0.29, 0.29, 0.3, 0.35], "600 K": [0.3, 0.3, 0.3, 0.35], "900 K": [0.3, 0.3, 0.31, 0.36]}, "conductivity_mass_in_electron_masses": {"300 K": [0.83, 0.83, 0.84, 0.91], "600 K": [0.86, 0.86, 0.87, 0.95], "900 K": [0.96, 0.96, 0.97, 1.1]}, "seebeck_mass_in_electron_masses": {"300 K": [1.0, 1.0, 1.0, 1.1], "600 K": [1.1, 1.1, 1.0, 1.0], "900 K": [1.0, 1.0, 1.0, 0.95]}, "overlap_of_these_bands_eV": 0.5}, "ground_state": {"method": "r²SCAN", "program": "dft", "energy_above_hull_meV_per_atom": 11, "magnetic_order": "none"}, "notes_on_the_results": {"notes": ["The undoped crystal's own electrons and holes change the coefficient by 10 μV/K or more up to 10²¹ per cm³ at 300 K, up to 10²¹ at 600 K and up to 10²¹ at 900 K, and the second set's often at heavier doping and lower temperature too. Those values, of which some even have their sign reversed, hang on the overlap, and on giving electrons and holes the same relaxation time. r²SCAN can close a real gap.", "The bands have an overlap of 0.50 eV, against an overlap of 0.81 eV without spin–orbit coupling. A narrow gap or an overlap can change much with the method, and these results with it.", "Within 0.3 eV of their bottom, the conduction bands have minima at a point near k = (0.64, 0, 0.1) (2 valleys), at a point near k = (0.86, 0, −0.31) (2 valleys, 0.01 eV higher), at a point near k = (0, 0.64, 0) (2 valleys, 0.15 eV higher) and at a point near k = (0.01, 0.85, −0.01) (2 valleys, 0.29 eV higher). Here k is in the reciprocal axes of the conventional cell. Valleys with a barrier of under 15 meV between them count as one.", "BoltzTraP2 interpolated the bands from 810 k-points that symmetry leaves distinct, and misses further points in and around the overlap by about 4 meV.", "If the real crystal has a gap, even HSE06 may leave it too narrow or closed, since the structure was relaxed without one, which can move the bonds that set it.", "The undoped values hang on the overlap, and the coefficient above all on the assumption that electrons and holes have the same relaxation time. At 300, 600 and 900 K the two sets disagree even in its sign, so the bands alone don't settle it.", "No doping that was calculated gives the coefficient the carriers' own sign, so they have no power factor.", "The remaining notes are on the crystal's structure and ground state.", "Spin–orbit coupling takes the ground state's density of states at the Fermi level from 0.30 to 0.38 per eV per atom."]}, "run_times": {"this_property": ["r²SCAN+SOC single point with band energies, 7 runs (14 atoms, 192 k-points): from 46 s (bands at 48 k-points) to 1.8 min (bands at 147 k-points) on 16 vCPUs (AMD EPYC), summing to 9.2 min.", "BoltzTraP2, band interpolation and Boltzmann transport (14 atoms, 16 bands, 810 irreducible k-points): 35 s on 4 vCPUs (Intel Xeon).", "BoltzTraP2, band interpolation and search for valleys (14 atoms, 16 bands, 810 irreducible k-points): 26 s on 4 vCPUs (Intel Xeon).", "Together these used 2.5 vCPU-hours."]}}